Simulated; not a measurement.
{"subject": "Segregation of Hf to the coincidence interface of Cu(111) with N-terminated TiN(111)", "series": ["Guests at the coincidence interface of Cu(111) with N-terminated TiN(111), in which the guest changes", "Hf at the interfaces of Cu (fcc), in which the other material or the faces that meet changes"], "method": "Plane-wave PAW r²SCAN, at a cutoff of 510 eV, with no spin–orbit coupling, zero-point energy or entropy. The periodic cell has 147 sites and one guest for every 0.66 nm² of the interface, 8.8 Å from its images. Its size is fixed, and its second interface, whose atoms are held, is 14.0 Å away across the Cu. The learned potential PET-MAD proposed forms at the interface from 19 starts. r²SCAN relaxed 3 of those forms, mostly the likeliest to be lowest. The perfect crystal, in a cell of 108 sites, was searched likewise. The starts had the guest both on sites and in holes, and an atom that it replaces goes to the perfect crystal. A guest beside a vacancy wasn't tried, and a large one may lie lower there. Nor was it tried on the sites of the TiN or inside that, where it may lie lower. Relaxations ran to 0.015 eV/Å, looser than the program's default, on 6 k-points with a Gaussian smearing of 0.25 eV. Each energy is a single point on 36 k-points, at a smearing of 0.15 eV, with a search for lower electronic states, extrapolated to no smearing. In those the program solves a few k-points and interpolates to the rest, which isn't its default, and the search's trials take a coarser mesh. The other cells' meshes are about as dense. The other methods are such single points on r²SCAN's lowest structures, scaled to their own volume of Cu: PBEsol (480 eV, lengths × 0.9964) and RPBE (480 eV, lengths × 1.0269). Neighbours are an element's atoms up to 1.25 times as far as its nearest. A segregation energy is a form's energy less that of the guest's lowest form in the perfect crystal, so a negative one means that the interface binds it. Whether the guest would dissolve or precipitate isn't tested.", "known_errors": "In our tests on 6 cases at interfaces, twice the area moved the lowest segregation energy by 0.04 eV on average (8% of the mean size, and at most 0.11 eV), and the change in the work of separation by 0.07 eV on average (8% of the mean size, and at most 0.18 eV). Harder searches on other potentials found a form over 0.05 eV lower, in the bulk or at the interface, in none of 20 random cases, and on the faces in 4 of 20. None of those tests had a compound wire or SiO2. ", "lab_check": "Too few measurements could be compared to pass or fail our segregation energies at interfaces. Against the only one, a loosely measured enthalpy at Al's interface with Al₂O₃, r²SCAN bound the guest too weakly, by 57% of the measured size.", "clean_interface": {"method": "r²SCAN", "surface_cells_of_wire_and_partner": [4, 3], "angle_between_their_shortest_lattice_vectors_deg": 30.0, "wire_strain_percent": 0, "partner_principal_strains_percent": [-2.4, -2.4], "wire_thickness_A": 14.0, "partner_thickness_A": 8.9, "wire_atoms_in_a_full_layer": 12, "wire_atoms_added_at_the_interface": 0, "wires_outer_layers": [{"atoms": 12, "spacing_from_the_partners_first_layer_A": 1.69}], "pairs_across_the_interface": {"Cu-N": {"shortest_A": 1.9, "within_2.44_A": {"pairs_per_nm2": 31.6, "mean_A": 2.13}}, "Cu-Ti": {"shortest_A": 2.81, "within_3.5_A": {"pairs_per_nm2": 27.1, "mean_A": 3.06}}}, "work_of_separation_J_m2": 2.07, "work_of_parting_one_layer_within_the_wire_J_m2": 3.47, "found_by": "learned potentials' searches over translations and the number of the wire's atoms, with the lowest forms relaxed in r²SCAN. The orientation and termination were chosen, and the interface was kept sharp."}, "doubts": ["Some of these results are doubtful; see the notes after them."], "in_the_perfect_crystal": [{"form": "in place of Cu", "r²SCAN": {"site_without_the_guest": {"neighbours": "12 Cu at a mean 2.53 Å", "Voronoi_volume_A3": 11.4}, "guest_to_neighbours_A": {"Cu": [2.62, 2.62, 2.62, 2.62, 2.62, 2.62, 2.62, 2.62, 2.62, 2.62, 2.62, 2.62]}, "guest_Voronoi_volume_A3": 12.7, "largest_move_of_the_host_A": 0.09, "guest_Bader_charge_e": 1.55}}], "at_the_interface": [{"form": "in place of Cu, 0.5 Å from the plane", "such_places_per_nm2": 13.55, "r²SCAN": {"site_without_the_guest": {"neighbours": "2 N at a mean 2.17 Å, 9 Cu at a mean 2.53 Å and 3 Ti at a mean 3.28 Å", "Voronoi_volume_A3": 10.9}, "guest_off_that_site_A": 0.75, "guest_to_neighbours_A": {"N": [2.07, 2.08, 2.17], "Cu": [2.58, 2.65, 2.66, 2.67, 2.7, 2.79, 2.81, 2.87, 2.95]}, "guest_Voronoi_volume_A3": 11.4, "largest_move_of_the_host_A": 0.68, "guest_Bader_charge_e": 1.98, "segregation_energy_eV": -2.66}}, {"form": "in place of Cu, 2.9 Å from the plane (the roomiest site)", "such_places_per_nm2": 4.52, "r²SCAN": {"site_without_the_guest": {"neighbours": "12 Cu at a mean 2.53 Å", "Voronoi_volume_A3": 11.5}, "guest_to_neighbours_A": {"Cu": [2.6, 2.6, 2.6, 2.61, 2.61, 2.61, 2.62, 2.62, 2.62, 2.65, 2.65, 2.65]}, "guest_Voronoi_volume_A3": 12.7, "largest_move_of_the_host_A": 0.11, "guest_Bader_charge_e": 1.58, "segregation_energy_eV": 0.02}}], "lowest_form": {"segregation_energy_eV": {"r²SCAN": -2.66, "PBEsol": -2.75, "RPBE": -2.77}, "agreement": "The methods agree on the sign. In r²SCAN, PBEsol and RPBE the interface binds the guest. They span 0.11 eV, or 4% of the largest."}, "cohesion": {"method": "The cell is parted between its two materials by 13 Å of vacuum, with a dipole correction, and relaxed. The change in the work of separation is the guest's energy on the faces less that in its lowest form at the interface (Rice and Wang's measure), so a positive one strengthens it and a negative one embrittles it. This is ideal brittle parting, with no plasticity, and it matters only as far as the guest gathers there. r²SCAN relaxed 3 of the potential's forms on the faces. The two materials stay joined at the cell's second interface.", "lab_check": "This sort missed its lab check, of the sign of a guest's effect on adhesion. With the guest in the lowest form that counted on either face, r²SCAN (in some cases r²SCAN+rVV10) had the right sign in 12 of 13 cases where it lowers a measured adhesion, and in 6 of 11 where it raises one (3 of 11 before we found values on oxides' faces unsound, and stopped counting them). With the guest kept on the wire's face those were 9 of 13 and 9 of 11. Most of the measurements are loose, and a bare face can be far more reactive than a real one.", "with_the_guest_on_the_face_of_the_wire": {"form": "in place of Cu, 1.8 Å beneath the outermost plane of the face of Cu", "r²SCAN": {"site_without_the_guest": {"neighbours": "12 Cu at a mean 2.52 Å", "Voronoi_volume_A3": 11.3}, "guest_to_neighbours_A": {"Cu": [2.59, 2.59, 2.59, 2.61, 2.61, 2.61, 2.61, 2.61, 2.61, 2.73, 2.73, 2.73]}, "guest_Voronoi_volume_A3": 12.9, "largest_move_of_the_host_A": 0.31, "guest_Bader_charge_e": 1.58, "change_in_work_function_eV": -0.04, "segregation_energy_eV": -0.1}, "change_in_work_of_separation_eV_per_guest": {"r²SCAN": 2.56, "PBEsol": 2.64, "RPBE": 2.7}, "at_this_coverage": {"r²SCAN": {"J_m2": 0.62, "percent_of_the_clean_work": 29.8}}, "agreement": "The methods agree on the sign. In r²SCAN, PBEsol and RPBE it raises the work of this parting, which isn't the easiest. They span 0.14 eV, or 5% of the largest."}, "with_the_guest_on_the_face_of_the_other_material": {"form": "added, 1.2 Å beyond the outermost plane of the face of TiN", "r²SCAN": {"guest_to_neighbours_A": {"N": [1.94, 1.94, 1.95]}, "largest_move_of_the_host_A": 0.27, "guest_Bader_charge_e": 2.14, "change_in_work_function_eV": -4.04, "segregation_energy_eV": -4.16}, "change_in_work_of_separation_eV_per_guest": {"r²SCAN": -1.5, "RPBE": -0.64}, "at_this_coverage": {"r²SCAN": {"J_m2": -0.36, "percent_of_the_clean_work": -17.5}}}}, "structure": {"about": "The lowest form at the interface, relaxed in r²SCAN, in Å, from the guest outwards. The interface is normal to z.", "cell": [[7.585, 4.379, 0.0], [-7.585, 4.379, 0.0], [0.0, 0.0, 22.909]], "atoms": "Hf 0.00 0.00 0.00; N 0.71 -1.43 1.31; N 0.71 1.45 1.30; N -1.75 0.01 1.28; Cu -2.52 0.00 -0.56; Cu 1.37 -2.22 -0.46; Cu 1.38 2.22 -0.47; Cu -1.25 2.31 -0.51; Cu -1.26 -2.33 -0.52; Cu 2.74 -0.01 -0.51; Cu -1.08 0.76 -2.49; Cu 0.17 -1.47 -2.46; Cu 1.46 0.72 -2.46; Ti 1.59 0.02 2.50; Ti -1.00 -1.48 2.43; Ti -1.00 1.51 2.43; N 3.20 0.01 1.37; N -1.83 -2.89 1.31; N -1.83 2.92 1.30; N -0.16 0.02 3.69; Cu -2.33 -1.45 -2.52; Cu 0.19 2.90 -2.50; Cu 2.69 -1.45 -2.51; Ti 1.54 -2.90 2.38; Ti 1.54 2.93 2.38; Ti -3.49 0.01 2.33; Cu -3.72 -2.18 -0.44; Cu -3.74 2.16 -0.48; Cu -3.63 0.75 -2.52; Cu -2.39 2.95 -2.49; Cu -1.06 -3.69 -2.51; N 2.38 -1.46 3.69; N 2.38 1.49 3.69; N -0.15 -2.91 3.68; Cu -0.98 -0.72 -4.54; N -0.16 2.94 3.68; N -2.69 -1.44 3.67; N -4.36 -1.45 1.30; Cu 0.28 1.46 -4.54; N -2.69 1.47 3.66; Cu 4.03 0.75 -2.45; N -4.36 1.47 1.30; Cu 1.53 -0.72 -4.54; Ti 4.07 -1.45 2.32; Ti 4.07 1.48 2.33; Cu -4.95 -0.01 -0.19; Cu 5.16 -0.02 -0.22; Ti 0.67 -1.43 4.92; Ti 0.67 1.47 4.92; Ti -1.84 0.02 4.91; Cu -2.26 1.48 -4.56; Cu 0.29 -2.92 -4.54; Cu 2.82 1.47 -4.52; Cu -4.86 -1.43 -2.45; Cu -3.52 -0.72 -4.55; Cu -2.24 -2.91 -4.55; Ti 3.20 0.02 4.91; Cu -0.99 3.64 -4.55; Ti -1.85 -2.90 4.89; Ti -1.85 2.94 4.89; N 4.90 0.01 3.67; Cu 4.06 -0.71 -4.55; N 1.51 0.02 6.14; N -5.20 0.02 3.66; N -1.03 -1.45 6.13; N -1.03 1.48 6.13; Cu 0.37 0.01 -6.60; Cu -6.10 0.72 -2.46; Ti -4.37 -1.45 4.89; Ti -4.37 1.48 4.88; Cu -4.79 1.47 -4.55; Cu -2.16 0.01 -6.60; N 1.51 -2.91 6.12; N 1.51 2.94 6.12; Ti 6.60 0.02 2.31; Cu -0.89 -2.18 -6.59; Cu -0.89 2.20 -6.59; N -6.88 0.02 1.35; N -3.55 0.02 6.12; Cu 1.64 2.20 -6.58; Cu 1.63 -2.18 -6.59; Cu 2.89 0.02 -6.59; Cu -7.42 -0.01 -0.50; Ti -0.19 0.02 7.45; N 4.04 -1.44 6.13; N 4.04 1.48 6.13; Cu -6.04 -0.72 -4.53; Cu -3.42 -2.18 -6.59; Cu -3.43 2.20 -6.60; Ti 2.32 -1.45 7.45; Ti 2.32 1.48 7.45; Ti -0.20 -2.90 7.45; Ti -0.20 2.93 7.45; Ti -2.73 -1.45 7.45; Ti -2.73 1.49 7.45; Cu -4.69 0.01 -6.59; Ti -6.92 0.02 4.89; Cu 5.42 0.01 -6.59; N -1.89 0.02 8.39; N 0.64 1.48 8.52; N 0.64 -1.44 8.53; Cu -0.80 0.74 -8.65; Cu 0.46 -1.45 -8.63; Cu 1.72 0.75 -8.65; Ti 4.86 0.02 7.45; N 3.17 0.02 8.39; N 6.56 0.02 6.13; Cu -2.07 -1.45 -8.65; Ti -5.25 0.02 7.45; Cu 0.46 2.93 -8.65; N -1.89 -2.90 8.52; N -1.89 2.94 8.53; Cu 2.98 -1.45 -8.65; Cu -3.34 0.75 -8.65; Cu -2.07 2.93 -8.63; Cu -0.81 -3.63 -8.65; Cu 4.25 0.74 -8.64; N -4.41 1.48 8.52; N -4.41 -1.44 8.53; Cu -7.21 0.01 -6.60; Cu -4.60 -1.45 -8.63; Cu 0.62 0.02 10.14; Cu -0.61 -2.19 10.14; Cu -0.61 2.23 10.14; Cu -1.89 0.02 10.29; Cu -5.86 0.75 -8.64; Cu 1.92 -2.15 10.14; Cu 1.92 2.19 10.14; Cu -0.71 -0.73 -10.68; Cu 3.17 0.02 10.29; Cu -3.14 -2.15 10.14; Cu -3.14 2.19 10.14; Cu 0.55 1.47 -10.73; Cu 1.80 -0.71 -10.70; N -6.94 0.02 8.39; Cu -1.97 1.49 -10.69; Cu -4.44 0.02 10.14; Cu 0.55 -2.89 -10.69; Cu -3.26 -0.72 -10.70; Cu 3.08 1.49 -10.69; Cu -1.98 -2.90 -10.73; Cu -0.73 3.67 -10.69; Cu 4.35 -0.73 -10.68; Cu 5.67 0.02 10.14; Cu -4.51 1.48 -10.73; Cu -5.77 -0.72 -10.68; Cu -6.94 0.02 10.29"}, "notes_on_the_results": {"doubts": ["A form that counts at the interface moves three or more of the host's atoms by over 0.6 Å in this narrow cell, so its energy may depend on the coverage. ", "In its lowest form at the interface the two sides have sheared by 0.5 Å, which one atom couldn't do to a wide interface, so its energy depends on the cell's coverage."]}, "run_times": ["relaxations with the learned potential PET-MAD, which propose the guest's sites, 3 runs (108 to 147 atoms): 149 to 454 s each on 16 vCPUs (AMD EPYC).", "r²SCAN relaxation, 10 runs (108 to 147 atoms): 95 to 2,041 s each on 8 vCPUs (AMD EPYC, Intel Xeon).", "r²SCAN single point, with a search for lower electronic states, in the DFT code (108 atoms): 36 s on one H200.", "r²SCAN single point, with a search for lower electronic states, in the DFT code, 3 runs (108 to 147 atoms): 1,233 to 2,333 s each on 16 vCPUs (AMD EPYC 9755, Intel Xeon).", "PBEsol stresses of the perfect crystal, for its lattice, in the DFT code (1 atoms): 4 s on 16 vCPUs (AMD EPYC).", "PBEsol single point, with a search for lower electronic states, in the DFT code, 6 runs (108 to 148 atoms): 22 to 39 s each on one H100.", "PBEsol single point, with a search for lower electronic states, in the DFT code, 2 runs (108 to 147 atoms): 22 to 31 s each on one H200.", "RPBE stresses of the perfect crystal, for its lattice, in the DFT code (1 atoms): 5 s on 16 vCPUs (AMD EPYC).", "RPBE single point, with a search for lower electronic states, in the DFT code, 6 runs (108 to 148 atoms): 25 to 48 s each on one H100.", "r²SCAN single point, with a search for lower electronic states, in the DFT code, 5 runs (147 to 148 atoms): 46 to 73 s each on one H100.", "RPBE single point, with a search for lower electronic states, in the DFT code, 2 runs (147 atoms): 29 to 37 s each on one H200.", "r²SCAN relaxation, 5 runs (147 to 148 atoms): 15 to 36 s each on one H100."]}